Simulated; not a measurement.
{"material": "amorphous SiO₂/largely crystalline HfO₂ with an oxide layer of 50% Dy and 50% La, at 3.6×10¹⁴ cations/cm²", "family": "thinner and thicker dipole layers between amorphous silica and largely crystalline hafnia", "design": {"dopant": "La", "codopant": "Dy", "share": 50, "cations": 4}, "added_cations_1e14_per_cm2": {"Dy": 1.81, "La": 1.81}, "method": "Learned potentials made this structure. NEP89 quenched the two films, and PET-MAD relaxed them, and then, with every mass set to 25 u, melted the middle of the stack at 5000 K, held it at 3200 K for 4.5 ps, cooled it to 1400 K in 9 ps and then to 100 K, and relaxed it. r²SCAN in our DFT code at 500 eV (PAW, Γ point, dipole correction) then relaxed it for up to 12 steps, towards 0.12 eV/Å. Atoms tagged 0 stayed where the potentials put them, and those tagged 2 moved as one body. The undoped stacks' and crystalline oxides' values were calculated beforehand in our DFT code, with the same PAW files. A threshold shift is the vacuum step of a blank, which is the same stack with a layer of HfO₂, less this stack's. The learned potential is poor for open 4f shells, so it melted Y in place of Dy, and only the DFT relaxation tells the two apart. There Dy is trivalent, with its 4f electrons held in the core, so their levels are left out of the gap. The blank's layer has as many cations as this one. What HSE06 adds to the blank is taken from a blank with eight. No cell was tested for whether bonds still join the silica to the hafnia.", "check_against_measurements": "At this dose the method failed its check. With La, Al and Y, mean shifts from the blank were 0.165 V off, where predicting no shift gives 0.166, though the three came out in the measured order. From the stack with no layer, which wasn't the check's zero, they were 0.05 V off. The measured values were interpolated or scaled from other doses, and the other elements and quantities are unchecked at this one. Measured with Dy alone, in other stacks: about −0.25 V from a 1 nm cap, of which an unknown share reached the interface (Van Elshocht et al., Journal of Vacuum Science and Technology B 27, 209, 2009). Measured with La alone, in other stacks: −55 mV for each 10¹⁴/cm² (Suarez-Segovia et al., IEEE Electron Device Letters), and −0.35 V from a cap of unknown dose (Sato et al., VLSI Symposium 2008).", "limits": "There is no silicon channel, gate metal or fixed charge, and the layer was put at the interface by hand. The potentials have no explicit long-range electrostatics. PET-MAD's energies favour large dipoles more than r²SCAN's do, so it probably exaggerates differences between layers. The slab's free faces can set its gap. The melt's height is fixed by an assumed volume for each oxide, which the added thickness mostly repeats.", "note": "This is one small glass. Its step scatters from glass to glass by 0.6 to 1.2 V, depending on the layer, so only the mean of many is a prediction. A state's shares are as our DFT code divides it among the atoms, and another division would give other shares.", "caution": "Some of these results are doubtful; see the notes after them.", "zero_of_the_shifts": "The blank only adds HfO₂ to HfO₂, which should shift nothing, yet its vacuum step lies 0.21 ± 0.05 V from that of the stack with no layer, for an unknown cause. So the zero of these shifts is unsure by about that much, and those from the blank were mostly more negative than the measured ones.", "threshold_shift_of_all_cells_V": {"mean": -0.312, "standard_error": 0.072, "cells": 128, "mean_from_the_stack_with_no_layer": -0.099}, "r2SCAN": {"vacuum_step_hafnia_less_silica_eV": 0.204, "slab_gap_eV": 4.078, "highest_filled_state_shares": {"Si": 0.0, "O": 0.95, "Hf": 0.05, "Dy": 0.0, "La": 0.0}, "lowest_empty_state_shares": {"Si": 0.01, "O": 0.42, "Hf": 0.56, "Dy": 0.01, "La": 0.01}, "threshold_shift_V": -0.703, "largest_force_left_eV_per_angstrom": 0.084, "dopants": {"Dy": {"effective_coordination_number": 5.33, "oxygen_bond_angstrom": 2.267, "share_of_its_oxygens_on_Si": 0.4, "share_of_its_oxygens_on_Hf": 0.7}, "La": {"effective_coordination_number": 4.19, "oxygen_bond_angstrom": 2.345, "share_of_its_oxygens_on_Si": 0.44, "share_of_its_oxygens_on_Hf": 0.78}}, "Si_O_Si_bridges": 42, "oxygens_on_one_Si": 12, "O_O_bonds": 0}, "structure_from_the_learned_potentials": {"cell_angstrom": [10.5, 10.5, 29.0], "elements": "Si O O Si Si Si Si O O Si Si O Si O O O O O O Si O O Si O O O O Si O Si O Si O O O O O O Si O O O Si O Si O Si Si O Si O Si Si O O Si O O O O O O O Si O Si O O O O O O O O O O Hf O O O O O O Hf Hf O Hf Hf Hf Hf O Hf O O Hf Hf Hf O O O O O O Hf Hf O O O O O O O Hf O O Hf O O O O O Hf O Hf O O O O O O O Hf O Hf O Hf Hf O O O Hf O Hf Hf Dy La Dy O O La O O O O", "tags": "1110011111001010100011011001101010001010101110000111001010011011011101011112112112111111121112112111212211211121221112212111221212211211211122111111111111", "positions_angstrom": [[4.787, 0.306, 15.686], [4.297, 4.332, 10.77], [6.314, 0.411, 15.169], [3.596, 3.694, 6.67], [5.059, 10.08, 8.49], [7.623, 4.709, 12.101], [2.12, 7.194, 11.756], [8.1, 0.421, 11.346], [6.107, 3.195, 16.606], [10.082, 0.455, 13.54], [6.963, 6.134, 8.257], [6.933, 4.547, 8.548], [9.352, 9.965, 11.035], [4.485, 0.013, 5.279], [6.123, 4.558, 12.693], [4.47, 0.942, 7.794], [2.158, 1.956, 12.742], [0.477, 1.61, 7.937], [4.698, 9.013, 7.342], [1.615, 8.083, 7.129], [8.755, 3.943, 16.934], [10.214, 5.774, 9.411], [4.222, 6.594, 6.623], [0.782, 3.814, 14.023], [7.849, 3.71, 10.844], [10.227, 4.294, 7.279], [6.672, 10.283, 8.656], [3.523, 9.112, 11.128], [4.702, 2.392, 12.481], [5.058, 1.201, 6.276], [8.722, 4.326, 13.26], [3.952, 9.093, 5.878], [10.105, 0.02, 9.747], [4.401, 7.62, 5.342], [2.312, 8.982, 5.92], [0.42, 6.954, 7.056], [1.366, 6.966, 13.148], [8.428, 6.353, 7.555], [4.291, 3.132, 9.667], [5.656, 6.439, 7.365], [7.004, 8.129, 14.884], [4.059, 3.789, 8.217], [3.4, 1.552, 11.867], [3.331, 1.94, 10.282], [7.187, 3.233, 9.438], [4.502, 2.638, 5.826], [7.608, 0.792, 7.757], [0.862, 3.185, 7.754], [8.03, 2.126, 8.629], [7.424, 7.62, 11.033], [3.774, 10.444, 12.061], [0.796, 4.878, 10.236], [9.959, 5.845, 7.795], [2.048, 3.235, 6.654], [8.806, 8.447, 10.804], [10.395, 0.1, 8.191], [6.853, 7.072, 9.593], [1.39, 3.783, 9.181], [3.802, 5.15, 6.021], [4.385, 9.486, 9.829], [6.375, 8.446, 11.965], [8.996, 0.065, 7.328], [9.754, 1.977, 13.05], [4.608, 4.073, 12.355], [0.916, 9.347, 7.93], [10.133, 3.529, 12.915], [5.783, 2.488, 9.74], [8.711, 10.269, 14.068], [6.688, 1.162, 6.441], [1.915, 5.927, 10.777], [2.917, 7.122, 7.538], [7.863, 6.263, 11.831], [1.162, 8.148, 19.59], [9.644, 2.214, 18.618], [3.743, 10.411, 19.596], [6.766, 0.293, 23.721], [0.04, 0.569, 17.439], [3.766, 1.456, 15.134], [8.695, 6.07, 22.08], [8.503, 7.657, 16.993], [4.656, 0.594, 17.306], [9.96, 4.029, 21.339], [3.489, 4.803, 13.216], [7.696, 2.227, 17.429], [10.248, 7.82, 17.99], [6.29, 5.826, 17.668], [0.172, 4.175, 17.46], [5.375, 6.823, 19.107], [0.241, 2.414, 20.407], [5.293, 5.87, 22.59], [9.155, 7.575, 19.94], [5.607, 2.37, 20.802], [3.693, 7.597, 20.227], [3.606, 9.461, 22.548], [5.887, 10.158, 18.907], [10.362, 6.004, 20.754], [7.632, 7.648, 21.374], [6.532, 1.856, 19.034], [4.748, 8.431, 17.978], [3.996, 2.552, 19.463], [6.678, 4.871, 23.564], [3.763, 7.706, 12.038], [0.398, 7.571, 21.844], [5.526, 9.912, 22.53], [2.816, 8.665, 18.582], [6.544, 8.447, 19.801], [7.439, 2.736, 21.631], [6.252, 6.1, 20.812], [4.146, 9.432, 15.07], [1.696, 7.713, 17.202], [2.017, 2.533, 21.465], [1.468, 3.61, 19.044], [2.77, 0.605, 21.293], [6.091, 7.94, 22.7], [3.016, 4.039, 15.774], [2.051, 5.506, 14.619], [9.851, 9.772, 18.802], [6.411, 0.325, 20.913], [4.651, 4.157, 21.567], [10.326, 5.748, 18.662], [3.539, 6.601, 23.092], [3.0, 4.267, 20.267], [0.549, 5.47, 16.014], [8.104, 9.48, 15.912], [8.574, 9.327, 21.992], [9.918, 0.861, 21.436], [0.862, 0.518, 14.587], [8.93, 2.457, 23.67], [5.545, 5.672, 15.188], [1.866, 5.696, 21.058], [4.486, 1.347, 22.117], [4.836, 4.651, 16.716], [7.257, 10.289, 17.561], [8.208, 0.986, 22.551], [8.974, 1.094, 16.329], [10.23, 9.304, 20.782], [8.332, 4.112, 22.765], [1.326, 2.217, 16.788], [10.256, 9.276, 16.306], [1.446, 0.942, 19.414], [2.489, 7.728, 21.848], [1.484, 9.66, 21.596], [2.921, 1.481, 18.126], [2.058, 2.28, 14.763], [5.059, 7.508, 14.123], [6.571, 0.182, 12.812], [1.9, 8.896, 15.387], [2.123, 10.242, 17.257], [3.132, 7.041, 15.105], [7.798, 5.883, 15.816], [10.464, 10.047, 12.247], [0.134, 4.084, 11.48], [3.972, 5.225, 18.678], [1.981, 8.614, 10.871]]}, "structure_after_r2SCAN": {"cell_angstrom": [10.5, 10.5, 29.0], "elements": "Si O O Si Si Si Si O O Si Si O Si O O O O O O Si O O Si O O O O Si O Si O Si O O O O O O Si O O O Si O Si O Si Si O Si O Si Si O O Si O O O O O O O Si O Si O O O O O O O O O O Hf O O O O O O Hf Hf O Hf Hf Hf Hf O Hf O O Hf Hf Hf O O O O O O Hf Hf O O O O O O O Hf O O Hf O O O O O Hf O Hf O O O O O O O Hf O Hf O Hf Hf O O O Hf O Hf Hf Dy La Dy O O La O O O O", "tags": "1110011111001010100011011001101010001010101110000111001010011011011101011112112112111111121112112111212211211121221112212111221212211211211122111111111111", "positions_angstrom": [[4.77, 0.398, 15.683], [4.326, 4.371, 10.764], [6.301, 0.55, 15.195], [3.596, 3.694, 6.67], [5.059, 10.08, 8.49], [7.622, 4.73, 12.091], [2.096, 7.223, 11.721], [8.08, 0.435, 11.365], [6.046, 3.269, 16.593], [10.082, 0.512, 13.528], [6.963, 6.134, 8.257], [6.933, 4.547, 8.548], [9.337, 9.993, 11.038], [4.485, 0.013, 5.279], [6.127, 4.603, 12.697], [4.47, 0.942, 7.794], [2.143, 1.999, 12.749], [0.477, 1.61, 7.937], [4.698, 9.013, 7.342], [1.615, 8.083, 7.129], [8.691, 4.018, 16.895], [10.217, 5.785, 9.403], [4.222, 6.594, 6.623], [0.77, 3.885, 14.002], [7.838, 3.715, 10.846], [10.227, 4.294, 7.279], [6.672, 10.283, 8.656], [3.493, 9.15, 11.119], [4.681, 2.445, 12.494], [5.058, 1.201, 6.276], [8.718, 4.355, 13.25], [3.952, 9.093, 5.878], [10.093, 0.032, 9.744], [4.401, 7.62, 5.342], [2.312, 8.982, 5.92], [0.42, 6.954, 7.056], [1.318, 6.976, 13.091], [8.428, 6.353, 7.555], [4.296, 3.16, 9.679], [5.656, 6.439, 7.365], [6.932, 8.31, 14.828], [4.059, 3.789, 8.217], [3.39, 1.598, 11.88], [3.322, 1.984, 10.293], [7.183, 3.232, 9.44], [4.502, 2.638, 5.826], [7.608, 0.792, 7.757], [0.862, 3.185, 7.754], [8.03, 2.126, 8.629], [7.425, 7.625, 11.016], [3.746, 10.483, 12.05], [0.808, 4.898, 10.222], [9.959, 5.845, 7.795], [2.048, 3.235, 6.654], [8.797, 8.473, 10.8], [10.395, 0.1, 8.191], [6.854, 7.083, 9.576], [1.39, 3.783, 9.181], [3.802, 5.15, 6.021], [4.372, 9.508, 9.826], [6.353, 8.418, 11.936], [8.996, 0.065, 7.328], [9.766, 2.023, 13.014], [4.606, 4.126, 12.362], [0.916, 9.347, 7.93], [10.132, 3.576, 12.896], [5.777, 2.492, 9.732], [8.719, 10.326, 14.073], [6.688, 1.162, 6.441], [1.935, 5.951, 10.733], [2.917, 7.122, 7.538], [7.897, 6.272, 11.796], [1.113, 8.21, 19.575], [9.596, 2.308, 18.584], [3.683, 10.469, 19.572], [6.709, 0.382, 23.694], [0.01, 0.654, 17.425], [3.727, 1.548, 15.178], [8.639, 6.158, 22.054], [8.468, 7.752, 16.946], [4.638, 0.644, 17.306], [9.903, 4.118, 21.312], [3.489, 4.877, 13.209], [7.646, 2.291, 17.409], [10.218, 7.898, 17.972], [6.261, 5.882, 17.665], [0.103, 4.258, 17.451], [5.326, 6.894, 19.089], [0.182, 2.506, 20.389], [5.237, 5.958, 22.563], [9.101, 7.67, 19.92], [5.546, 2.476, 20.785], [3.648, 7.661, 20.207], [3.55, 9.55, 22.522], [5.842, 10.241, 18.903], [10.301, 6.094, 20.733], [7.576, 7.736, 21.348], [6.485, 1.974, 19.02], [4.687, 8.486, 17.943], [3.922, 2.609, 19.455], [6.622, 4.96, 23.537], [3.727, 7.75, 12.031], [0.342, 7.659, 21.818], [5.469, 10.001, 22.503], [2.775, 8.738, 18.581], [6.482, 8.524, 19.775], [7.383, 2.825, 21.604], [6.199, 6.179, 20.784], [4.145, 9.534, 15.03], [1.658, 7.795, 17.188], [1.961, 2.622, 21.438], [1.392, 3.728, 19.036], [2.714, 0.693, 21.266], [6.035, 8.029, 22.674], [2.98, 4.131, 15.756], [2.011, 5.59, 14.613], [9.837, 9.856, 18.785], [6.355, 0.414, 20.886], [4.595, 4.245, 21.54], [10.244, 5.836, 18.626], [3.483, 6.69, 23.066], [2.928, 4.348, 20.256], [0.494, 5.539, 15.989], [8.076, 9.576, 15.924], [8.518, 9.416, 21.965], [9.862, 0.95, 21.409], [0.846, 0.589, 14.589], [8.874, 2.546, 23.643], [5.509, 5.771, 15.19], [1.81, 5.784, 21.031], [4.43, 1.436, 22.09], [4.8, 4.728, 16.716], [7.237, 10.372, 17.584], [8.151, 1.074, 22.524], [8.937, 1.167, 16.308], [10.174, 9.39, 20.772], [8.276, 4.201, 22.739], [1.29, 2.308, 16.778], [10.232, 9.362, 16.3], [1.41, 1.063, 19.375], [2.433, 7.817, 21.821], [1.428, 9.748, 21.57], [2.893, 1.562, 18.084], [2.03, 2.366, 14.765], [5.008, 7.574, 14.109], [6.574, 0.109, 12.871], [1.886, 9.01, 15.398], [2.093, 10.32, 17.245], [3.065, 7.148, 15.067], [7.76, 5.956, 15.808], [10.454, 10.086, 12.243], [0.131, 4.121, 11.462], [3.928, 5.288, 18.662], [1.956, 8.646, 10.839]]}, "notes_on_the_results": {"known_limit": "Where our DFT code holds a lanthanide's 4f shell in the core, it uses pslibrary's PAW files with an added f projector. That projector was set by agreement with VASP, so a repeat in VASP isn't wholly independent. "}, "run_times": ["melt and quench of 2 cells with the learned potential PET-MAD, 64 runs (154 atoms): 1,974 to 5,751 s each on 4 vCPUs (AMD EPYC, Intel Xeon).", "r²SCAN relaxation in our DFT code, 128 runs (154 atoms): 101 to 719 s each on 16 vCPUs (AMD EPYC, Intel Xeon).", "HSE06 single point in our DFT code, 4 runs (154 atoms): 476 to 935 s each on 16 vCPUs (AMD EPYC, Intel Xeon)."]}